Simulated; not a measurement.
{"formula": "Cu2Cr3HfSe8", "space_group": "R-3m", "property": "relaxed structure and formation energy", "method": {"name": "r²SCAN", "program": "dft", "known_error": "On magnetic metals in our tests, it missed measured formation enthalpies by 0.08 eV per atom and volumes by 2% on average. Its competing phases and elements may have used one too. Put on one zero, their energies agreed within 0.13 meV per atom in nine of ten, but about one magnetic run in fifty ended in another state."}, "notes": ["A learned potential took the relaxation's first steps, and DFT finished it. No distortion of lower symmetry was looked for, except any that an order of spins or orbitals brings, so the crystal may be unstable against one.", "The values with spin–orbit coupling rest on a further run, with no atom moved and the spins started along c. All the others leave it out.", "The hull is built from a list of measured and predicted phases of these elements, in the same method. Most of those were relaxed by a learned potential and then loosely by DFT, which in a few left the potential's cell as it was.", "In our tests the cohesive energies of 22 transition metals missed by 0.4 eV per atom on average, and a compound carries its elements' errors in proportion.", "The states at the Fermi level are averaged over about 0.1 eV.", "A label such as Se1 counts that element's sites, in the structure's order.", "Our list of phases has no other structure of this formula, so none was compared.", "Without a U, r²SCAN can turn an insulating sulfide or selenide with moments into a metal, as r²SCAN did GaV₄S₈ in our tests, though most such metals had no gap in HSE06 either.", "r²SCAN can give a metal moments that are too large, or that the real one lacks, and can choose the wrong order."], "caution": "Some of these results are doubtful; see the notes after them.", "structure": {"cell": {"a": 7.492, "c": 18.017}, "sites": [["Cu", "6c", 0, 0, 0.3733], ["Cr", "9d", 0.5, 0, 0.5], ["Hf", "3a", 0, 0, 0], ["Se", "6c", 0, 0, 0.2415], ["Se", "18h", 0.1622, 0.8378, 0.0889]], "relaxed_in": "r²SCAN", "before_relaxation": {"source": "a guess, made by putting other elements into another crystal's structure, and relaxing or resizing it with learned potentials", "space_group": "R-3m", "cell": {"a": 7.541, "c": 17.915}, "sites": [["Cu", "6c", 0, 0, 0.3746], ["Cr", "9d", 0.5, 0, 0.5], ["Hf", "3a", 0, 0, 0], ["Se", "6c", 0, 0, 0.2415], ["Se", "18h", 0.1619, 0.8381, 0.0883]]}}, "values": {"formation_energy_eV_per_atom": -0.859, "energy_above_hull_meV_per_atom": 6, "cohesive_energy_eV_per_atom": 4.06, "band_gap_eV": 0.0, "states_at_fermi_level_per_eV_per_atom": 0.31, "unenhanced_sommerfeld_coefficient_mJ_per_K2_per_mol_of_atoms": 0.73, "density_g_per_cm3": 6.22, "volume_Å3_per_atom": 20.86, "magnetic_order": "ferromagnetic", "kind_of_order_is_decided_in_this_method": false, "net_moment_μB_per_formula_unit": 8.37, "formation_energy_with_spin_orbit_eV_per_atom": -0.858, "band_gap_with_spin_orbit_eV": 0.0, "states_at_fermi_level_with_spin_orbit_per_eV_per_atom": 0.3, "dimensions_of_bonding": 3, "is_polar": false, "nearest_neighbours_Å": {"Cu–Se": 2.37, "Cr–Se": 2.55, "Hf–Se": 2.65}, "neighbours": {"Cu": "4 Se (1 at 2.37 and 3 at 2.39 Å) [CuSe₄ tetrahedron]", "Cr": "6 Se at 2.55 Å [CrSe₆ octahedron, angles 85 to 95°]", "Hf": "6 Se at 2.65 Å [HfSe₆ octahedron]", "Se1": "1 Cu at 2.37 Å and 3 Cr at 2.55 Å", "Se2": "1 Cu at 2.39 Å, 2 Cr at 2.55 Å and 1 Hf at 2.65 Å"}, "shortest_distances_of_other_pairs_Å": {"Cr–Hf": 3.7, "Cr–Cr": 3.75}, "lowest_mixture_of_other_formulas": [{"formula": "CuCr2Se4", "space_group": "Fd-3m", "share_of_atoms": 0.75, "formation_energy_eV_per_atom": -0.709, "structure_is_from": "the Materials Project"}, {"formula": "HfSe2", "space_group": "P-3m1", "share_of_atoms": 0.214, "formation_energy_eV_per_atom": -1.554, "structure_is_from": "the Materials Project"}, {"formula": "Cu", "share_of_atoms": 0.036}], "energy_above_that_mixture_meV_per_atom": 6}, "notes_on_the_results": {"notes": ["Through its 4 Se, Cu shares corners with 9 Cr and 3 Hf. Through its 6 Se, Cr shares edges with 4 Cr and 2 Hf, and corners with 6 Cu. Through its 6 Se, Hf shares edges with 6 Cr, and corners with 6 Cu.", "The formation energy is relative to fcc Cu, antiferromagnetic bcc Cr, hcp Hf and trigonal Se.", "The relaxed crystal is itself among the listed phases, one built by analogy with a form of Cu₂Cr₃TiSe₈.", "The magnetic order is undecided, since the lowest states are too close to rank with confidence."]}, "run_times": {"relaxation_and_ground_state": ["The learned potential PET-OMat, first guess at the structure, which DFT may not use (14 atoms): 11 s on 4 vCPUs (AMD EPYC).", "r²SCAN single point, 2 runs (14 atoms): 22 s (196 k-points, light settings) and 24 s (50 k-points, spin-polarised) on 4 vCPUs (AMD EPYC).", "r²SCAN single point, 13 runs (spin-polarised): from 13 s (14 atoms, 196 k-points, light settings) to 2.3 min (56 atoms, 64 k-points, light settings) on 16 vCPUs (AMD EPYC), summing to 9.9 min.", "r²SCAN relaxation (14 atoms, 5×5×5 k-mesh, spin-polarised, 5 steps): 20 s on 16 vCPUs (AMD EPYC).", "r²SCAN single point with band energies (14 atoms, 400 k-points, bands at 101 k-points, spin-polarised): 35 s on 16 vCPUs (AMD EPYC).", "r²SCAN single point with density of states (14 atoms, 4×4×4 k-mesh, 8×8×8 k-mesh for the density of states, spin-polarised): 21 s on 16 vCPUs (AMD EPYC).", "r²SCAN+SOC single point with density of states (14 atoms, 4×4×4 k-mesh, 8×8×8 k-mesh for the density of states): 4.3 min on 16 vCPUs (AMD EPYC).", "Together these used 4.2 vCPU-hours."]}}